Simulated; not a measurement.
{"formula": "Sn", "space_group": "Fm-3m", "property": "phonon-limited electrical resistivity", "method": {"name": "An attempt at harmonic phonons and their coupling to the electrons by linear response in PBEsol, with spin–orbit coupling", "program": "dft", "known_error": "In our tests on 16 heavy metals it gave 0.6 to 1.3 times the measured resistivities, and typically 0.85 times."}, "notes": ["The second relaxation has no spin–orbit coupling.", "It's in PBEsol since the DFT code's linear response in r²SCAN doesn't take spin–orbit coupling.", "The remaining notes are on the crystal's structure and ground state.", "r²SCAN puts grey tin, the reference for Sn, about 0.1 eV per atom too far below white tin, the metal (against the real difference in Mehl et al., arXiv:2010.07168). So a metal's formation energy can be about 0.1 eV too high for each Sn atom, as our fit to measured intermetallics also finds, with a wide scatter. That changes its energy above the hull only where elemental Sn is a competing phase."], "caution": "The crystal's structure or ground state is in some doubt; see the notes after the results.", "values": {"resistivity_300K_microohm_cm": null}, "structure": {"cell": {"a": 4.781}, "sites": [["Sn", "4a", 0, 0, 0]], "relaxed_in": "r²SCAN", "starting_structure": "a calculated one from the Materials Project"}, "ground_state": {"method": "r²SCAN", "program": "dft", "energy_above_hull_meV_per_atom": 246, "magnetic_order": "none"}, "notes_on_the_results": {"notes": ["No value is given. In PBEsol it has an imaginary harmonic phonon, of 2.9i meV at q = (1, 0, 0) in the reciprocal axes of the cell that is given. The crystal may distort, or be held by its atoms' own motion, or the functional may be wrong. A mode this small can also come from too few k-points. Over the two modes of that frequency, Sn has 100% of the atoms' mean square displacement. Of the mean square motion between Sn and its nearest neighbours (Sn), 25% is along the bonds and the rest across them. The run stops at the first phonon past about 2.5i meV, so any that it hadn't reached may be more strongly imaginary. There were 2 runs, in which the phonons' mesh, the k-points and the Fermi surface's mesh stood for supercells of the following widths. At 17, 50 and 120 Å, some phonons came out imaginary between the calculated wavevectors. At 20, 40 and 134 Å, a calculated phonon was imaginary, at 2.9i meV. For the linear response, the crystal was first relaxed again in PBEsol, where its volume is 3.0% smaller.", "The remaining notes are on the crystal's structure and ground state.", "The crystal's relaxation began in space group Immm with 1 atom in the primitive cell, and ended within 0.03 Å of the higher symmetry of space group Fm-3m.", "Started from a learned potential's guess instead, DFT relaxes the crystal into another form, with space group I4/mmm and 27.22 Å³ per atom, which is 16 meV per atom lower.", "Another structure of this formula, a measured one (COD 9008568) in space group Fd-3m, lies 246 meV per atom below the crystal."]}, "run_times": {"this_property": ["PBEsol single point (1 atom, 7×7×7 k-mesh): 5 s on 4 vCPUs (AMD EPYC).", "PBEsol relaxation, 2 runs (1 atom, 5 steps): 6 s (15×15×15 k-mesh) and 9 s (20×20×20 k-mesh) on 4 vCPUs (AMD EPYC).", "PBEsol+SOC DFPT electron–phonon coupling with its ground state, Boltzmann resistivity and Eliashberg equations, stopped early after an imaginary phonon, 2 runs (1 atom): 1.7 min (12×12×12 k-mesh, 6×6×6 q-mesh) and 3.3 min (15×15×15 k-mesh, 5×5×5 q-mesh) on 60 vCPUs (AMD EPYC).", "Together these used 5.0 vCPU-hours."]}}